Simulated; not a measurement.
{"formula": "HfO2", "space_group": "Pca2_1", "property": "point defect", "of": {"defect": "Er on Hf's site"}, "method": {"name": "r²SCAN supercell at one k-point, searched from several starting structures in PBEsol, relaxed in VASP, given its energies by single points in our DFT code, corrected for its size, and set against HSE06's band edges, with VASP's changes of energy in a larger supercell of 192 atoms, with the 4f electrons of Er held in the core, as many as Er³⁺ has", "program": "VASP 6.6.1 for the supercells' structures, with our DFT code for their energies, our DFT code for the band edges and the permittivity, and pydefect 0.10.1 for the correction", "known_error": "This sort of defect wasn't checked systematically, but donors' levels deeper than 0.1 eV were 0.4 eV from measured ones on average, and anion vacancies' 0.6 eV; any level at which the 4f shell of Er gains or loses an electron is missing, and so is any charge that needs one, and localised holes were up to 0.8 eV too deep; formation energies were 0.5 eV off for Schottky and Frenkel pairs, nearly all in halides, and a like calculation of neutral oxygen vacancies was 0.8 eV off; those tests had no larger supercell. All those tests but the oxygen vacancies' had VASP's energies for the supercells, and not our DFT code's. The cells weren't relaxed again in our DFT code, which would usually change the energies only slightly. A capture's relaxation and emission peak are more sensitive to that."}, "notes": ["Charges from +1 to −1 were calculated, in a supercell of 96 atoms whose images lie 10.5 Å apart. There, at one mean-value k-point, away from Γ, VASP relaxed 27 defect structures with PBEsol, and then, with r²SCAN, the best at each charge that the defect held. A relaxation stops, often at its first step in the second functional, once it is predicted to gain under 4 meV more in the first or 8 meV in the second, and that gain is counted. One that runs out of steps may have up to 50 meV left. The size correction (after Kumagai and Oba) uses a static permittivity of 19 to 24 by axis.", "The 4f electrons of Er are held in the core, so any band edge, level or trapping that they would bring is left out.", "The remaining notes are on the crystal's structure and ground state.", "The gap in r²SCAN is typically 20 to 30% too narrow, by our tests."], "caution": "Some of these results are doubtful; see the notes after them.", "structure": {"cell": {"a": 5.247, "b": 5.031, "c": 5.06}, "sites": [["Hf", "4a", 0.0325, 0.233, 0], ["O", "4a", 0.133, 0.43, 0.3602], ["O", "4a", 0.2321, 0.9611, 0.7499]], "relaxed_in": "r²SCAN", "starting_structure": "a calculated one from the Materials Project"}, "values": {"host_band_gap_eV": 6.08, "stable_charges": [1, 0, -1], "transition_levels": [{"charges": "+1/0", "above_valence_band_eV": null, "below_conduction_band_eV": null}, {"charges": "0/-1", "above_valence_band_eV": 0.8, "below_conduction_band_eV": 5.29, "kind": "hole localised at the defect"}], "formation_energy_with_fermi_level_at_valence_band_top_eV": {"+1": 1.28, "0": 1.76, "-1": 2.55}, "formation_energy_with_fermi_level_in_mid_gap_eV": -0.49, "growth_for_these_energies": {"favours_the_defect": "most", "chemical_potentials_from_elements_at_0_K_eV": {"Er": -8.5, "Hf": -9.14}, "in_equilibrium_with": ["O₂ gas at 1000 K and 1 bar", "solid Er₄Hf₃O₁₂ (structure by analogy)"]}, "unpaired_electrons_outside_4f_shells": {"+1": 0, "0": 1, "-1": 0}, "capture_of_a_carrier": {"charge_before": 0, "captures": "electron", "zero_phonon_line_eV": 5.29, "relaxation_energy_eV": 1.09, "mean_phonon_energy_meV": 51, "huang_rhys_factor": 21.3, "classical_barrier_to_nonradiative_capture_eV": 4.05, "emission_peak_if_radiative_eV": 4.2, "emission_width_at_300_K_eV": 0.64}}, "ground_state": {"method": "r²SCAN", "program": "our DFT code", "energy_above_hull_meV_per_atom": 20, "magnetic_order": "none"}, "notes_on_the_results": {"notes": ["Aligned by the mean electrostatic potential, HSE06's valence-band top lies 0.71 eV below r²SCAN's, and its conduction-band bottom 0.47 eV above r²SCAN's, whose gap is 4.90 eV with the supercell's settings. These values leave out spin–orbit coupling, which narrows the ground state's gap by 0.05 eV. Unless it is said below, a deep level stays put while those edges move, so its depth changes by that edge's shift.", "The formation energies and levels are from single points in our DFT code with r²SCAN, at the same k-point, on the structures that VASP relaxed: the perfect cell's and the defect's at charges of +1 and −1, and also as the trapped hole distorts it. The elements' energies are our DFT code's too, as the chemical potentials are. The structures, the spins, the orbitals that decide which states count, the changes in the larger supercell and the relaxation that follows a capture are VASP's. So are r²SCAN's own gap and band edges above, and the energy by which the perfect crystal traps a carrier, which therefore compares only roughly with the energies here. Our DFT code holds the 4f electrons of Er in the core too, with an f projector that was set by agreement with VASP.", "With r²SCAN, VASP also relaxed the states that are stable or nearly so in a larger supercell, of 192 atoms whose images lie 14.3 Å apart, and corrected them likewise. That changed their energies by −0.02 eV at +1, 0.00 eV at 0 with the hole trapped, +0.01 eV at 0 with the hole trapped in another way and −0.01 eV at −1. The results include those changes, while the structures, the relaxation that follows a capture and any other state's energy are the first cell's. Counting from the valence-band top, the first cell alone gave (+1/0) unsettled at 0.46 eV; (0/−1) at 0.81 eV.", "The level (+1/0) isn't settled, since if the localised hole comes out too deep, it comes out too near the valence band. The crossing (+1/−1) doesn't depend on that, and lies 0.64 eV above the valence-band top. At the level (0/−1) the hole is localised on a single O (one with 1 Er and 2 Hf neighbours). Its energy is taken from the orbital that it empties, in the distorted cell with that orbital filled, since r²SCAN would spread it out, and moves with the valence-band top from r²SCAN to HSE06.", "At a charge of −1, it has 7 O at 2.14 to 2.34 Å, where Hf had 7 O at 2.03 to 2.24 Å. At a charge of +1, it has 7 O at 2.09 to 2.35 Å, where Hf had 7 O at 2.03 to 2.24 Å, and lies 0.3 Å off the site, and one O atom has moved 0.9 Å off its site, and two O have formed a bond of 1.51 Å. At a charge of 0 the defect has the localised hole. 55% of its orbital is on one O, with 22% on another O nearby. The first O's 2 bonds to Hf, of 1.99 to 2.07 Å, lengthen by 0.09 Å, and its bond to Er, of 2.25 Å, lengthens by 0.08 Å.", "At a charge of 0 the defect can capture an electron from the conduction-band bottom, which frees 5.29 eV. The atoms then move, by 2.8 amu^½ Å in mass-weighted distance, and give 1.09 eV to phonons, so the emission peaks at 4.20 eV. Of that relaxation, 0.30 eV is the correction for the cell's size, mostly for the ions' polarisation beyond it. The motion and its forces are only those within the cell. By the forces that set off that motion, the phonons' mean energy is 51 meV, and so the Huang–Rhys factor is 21. That makes the band 0.56 eV wide at half its height in the cold, and 0.64 eV at 300 K. The two states' parabolas cross 4.1 eV up, which is the classical barrier to capture without light. Any error in HSE06's gap passes into these energies. Stiff modes rule the phonons' mean energy, so the Huang–Rhys factor is a lower bound. This isn't the light of a transition within Er's own d or f shells, which wasn't calculated. The electron is taken from its band's edge, though by this method it first traps itself in this crystal, by 0.36 eV, which would lower the zero-phonon line by as much. In our tests in GaN, this method's emission peaks were 0.15 to 0.9 eV too low.", "By this method a hole also traps itself in the perfect crystal, by 0.57 eV, so no more than the rest of its depth binds it to the defect.", "These numbers aren't settled, and are only for information. Counted from the valence-band top, the runs put the level (+1/0) at 0.48 eV.", "O₂ is taken as no richer than at 1000 K and 1 bar, and all else is at 0 K. With the Fermi level less than 3.53 eV below the conduction-band bottom its energy is below zero, so it would form until it had pushed the Fermi level back.", "The charge 0 is stable by only 0.16 eV, which is within this method's error, so it may not be stable at all. This Er has no valence electron left to give once the defect's charge is −1, so at +1 the further holes are on the host's atoms. Only the nearest neighbours are listed, so longer bonds may be left out. HSE06 often makes so wide a gap too narrow, by a few tenths of an eV or, in the widest, by over 2 eV, so levels may lie further from one edge or both than is given, and one just inside the true gap may be missed. The edges' error also passes into the formation energies of charged states, and of those with a shallow or localised carrier.", "This defect has settled charges or levels only in r²SCAN, so no other functional confirms them.", "The remaining notes are on the crystal's structure and ground state.", "The crystal lies 20 meV per atom above another structure of this formula, a measured one (COD 1528988) in space group P2_1/c."]}, "run_times": {"this_property": ["Our DFT code, r²SCAN single point, 2 runs: 13 s (12 atoms, 96 k-points) and 82 s (96 atoms, 1 k-point) on 4 vCPUs.", "Our DFT code, r²SCAN single point, 3 runs (96 atoms, 1 k-point, charged cell): 10 to 11 s each on 16 vCPUs (Intel Xeon), summing to 32 s.", "Our DFT code, HSE06 single point with band energies (12 atoms, 36 k-points, bands at 10 k-points): 60 s on 16 vCPUs (AMD EPYC).", "Our DFT code, r²SCAN single point with band energies, 2 runs (12 atoms, 128 k-points): 17 s (bands at 4 k-points) and 42 s (bands at 18 k-points) on 4 vCPUs.", "Our DFT code, r²SCAN DFPT Γ-point phonons, permittivity and Born charges with their ground state (12 atoms, 96 k-points, further k-points of its own for the field's response): 32 s on 16 vCPUs (AMD EPYC).", "pydefect, finite-size charge corrections, 40 runs: 2 to 4 s each on 4 vCPUs, summing to 99 s.", "Its runs, timed or not, include those on the perfect crystal, and any on an element, but not those behind its hull of competing phases."]}}